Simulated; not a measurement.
{"material": "amorphous As₄₆Te₅₄", "family": "selector and phase-change alloys", "design": {"base": "Te", "second": "As", "second_percent": 46, "third": null, "third_percent": 0, "fourth": null, "fourth_percent": 0}, "nominal_atomic_percent": {"As": 46.0, "Te": 54.0}, "method": "One cell of this glass. A learned potential (a NEP) made a melt of about 100 atoms at 1400 K. The DFT code then cooled it on r²SCAN+rVV10's own forces, from 1200 to 300 K at 14 K/ps under 0.3 GPa, at Γ, with large-core PAW datasets, a cutoff of 300 eV, a smearing of 0.15 eV, steps of 12 fs and a loose convergence of the electrons. It then relaxed the atoms and the volume at 0 K, with its usual datasets. One cell's values scatter about the glass's. The load was chosen to bring six trial glasses near their measured densities when a learned potential cooled them. So fast a quench leaves more disorder than a real glass has, and the composition may really crystallise or unmix. The DFT code calculated the cells in r²SCAN+rVV10 at Γ, without spin. A cell counts as relaxed if no force is over 0.15 eV/Å. A learned potential proposes how the ions follow a strain or a field, and directions in which it slides are pinned. That can leave one cell's modulus a fifth too high. The moduli are Voigt's averages, an upper bound. Neighbours are counted within 0.4 Å of the sum of their covalent radii but not across four-membered rings, and their means are over the atoms. The mean bond length averages each kind of bond's median. The formation energy is from the elements' crystals, in the same build and at the same cutoff but on their own k-meshes, with no correction. The electrons' responses are plain r²SCAN's. ε∞ and the Born charges are by perturbation theory, on a shifted 2×2×2 mesh. The spectrum is the DFT code's, of independent electrons on a 2×2×2 mesh, with the empty bands raised by HSE06's shift. Tauc's line is fitted where α is 100,000 to 400,000 per cm. The index is at 1550 nm, from that spectrum alone. The index leaves out the defects' absorption, below the Tauc gap or under 0.25 eV in r²SCAN. From that cut up to the foot of the range of Tauc's fit, or to 0.2 eV above the cut if that is higher, ε₂ is capped by a curve of Tauc's form, (1 − cut/E)², which is scaled to meet the spectrum there, so that ε₂ falls to zero with no step. That shape is a choice. The cut, and the share of ε₂ that the cap keeps, are the whole glass's. A nearly gapless cell's index can be a fifth from the others'.", "check_against_measurements": "None of these values has been checked against measurements.", "atoms_in_the_cell": {"As": 46, "Te": 54}, "density_g_per_cm3": 5.268, "youngs_modulus_gpa": null, "mean_coordination": 2.5, "mean_bond_length_angstrom": 2.628, "formation_energy_ev_per_atom": 0.12, "static_dielectric_constant": 21.133, "refractive_index": 4.084, "tauc_gap_ev": 0.751, "bulk_modulus_gpa": null, "shear_modulus_gpa": null, "electronic_dielectric_constant": 15.249, "hse06_gap_between_levels_at_gamma_ev": 0.926, "failures": [], "structure_relaxed_by_dft": {"cubic_cell_side_angstrom": 14.825, "positions_angstrom": {"As": [[0.21, 6.618, 9.072], [0.648, 3.036, 4.807], [5.649, 2.094, 8.569], [7.074, 4.358, 3.71], [14.687, 11.771, 6.93], [13.759, 14.036, 12.931], [10.305, 7.307, 14.44], [14.413, 9.605, 5.74], [5.332, 14.187, 2.625], [5.011, 7.047, 5.468], [6.784, 13.977, 10.594], [1.044, 12.839, 13.46], [11.534, 2.932, 10.562], [6.702, 14.726, 8.259], [13.114, 0.629, 6.94], [1.755, 9.483, 4.489], [2.405, 4.245, 6.091], [13.122, 9.667, 9.044], [10.266, 13.237, 5.16], [4.926, 13.25, 7.298], [11.822, 6.892, 12.485], [13.751, 1.081, 14.609], [14.799, 4.704, 3.114], [0.7, 9.401, 14.795], [6.639, 12.278, 1.744], [10.692, 4.012, 14.238], [5.08, 0.539, 0.391], [8.07, 14.646, 14.049], [3.144, 12.88, 8.993], [3.536, 0.003, 5.943], [2.401, 11.904, 4.312], [5.03, 10.649, 2.695], [7.408, 0.699, 3.064], [4.708, 5.766, 7.591], [12.772, 3.57, 2.187], [13.363, 5.925, 14.131], [8.377, 10.035, 10.974], [1.119, 3.367, 1.305], [0.243, 11.707, 0.73], [9.233, 14.367, 10.482], [10.907, 8.69, 5.106], [10.926, 5.111, 2.988], [0.361, 4.068, 12.327], [6.761, 11.206, 9.389], [7.395, 6.304, 5.22], [10.547, 4.871, 11.91]], "Te": [[9.738, 13.139, 12.766], [12.851, 10.316, 11.605], [10.485, 0.37, 6.918], [12.528, 7.804, 1.018], [9.896, 9.871, 14.143], [2.044, 1.612, 2.999], [7.243, 9.759, 13.349], [4.461, 11.223, 10.631], [0.16, 4.035, 9.71], [3.481, 1.229, 9.827], [8.028, 3.552, 14.619], [0.951, 6.442, 6.537], [10.922, 11.182, 8.88], [12.453, 1.404, 3.616], [5.278, 6.875, 12.793], [6.99, 9.122, 3.863], [9.014, 2.093, 11.001], [12.422, 7.167, 8.771], [3.046, 3.364, 12.886], [4.755, 8.662, 1.046], [2.569, 12.377, 1.757], [7.813, 5.877, 12.077], [1.011, 8.201, 2.256], [8.328, 7.616, 9.925], [0.687, 6.61, 12.718], [13.174, 14.252, 1.73], [3.474, 5.462, 4.009], [11.378, 1.582, 13.563], [0.174, 0.529, 11.043], [7.682, 13.686, 4.931], [4.407, 7.97, 8.969], [12.005, 6.229, 5.074], [3.179, 4.809, 0.452], [7.396, 5.652, 1.433], [12.724, 14.809, 9.446], [1.679, 0.931, 7.543], [9.44, 3.264, 4.108], [6.176, 9.515, 7.434], [9.629, 9.178, 2.85], [0.716, 11.03, 11.579], [12.617, 10.426, 4.06], [13.047, 3.327, 6.7], [3.182, 9.676, 13.847], [2.23, 10.81, 7.519], [7.219, 4.937, 7.498], [10.727, 3.781, 8.176], [5.801, 13.029, 14.12], [3.752, 5.521, 10.986], [5.759, 1.229, 11.878], [2.552, 0.718, 14.713], [9.256, 14.407, 1.519], [9.366, 11.17, 6.603], [5.097, 2.095, 5.983], [0.226, 13.257, 4.796]]}}, "notes_on_the_results": {"why_null": "Values of youngs_modulus_gpa, bulk_modulus_gpa and shear_modulus_gpa that aren't known to be sound are left out."}, "run_times": ["melt and quench on a learned NEP in LAMMPS, and an anneal on PET-MAD-S 1.6, of which only 4 hot melts are used here, 6 runs (100 atoms): 926 to 1,060 s each on 4 vCPUs (AMD EPYC).", "r²SCAN+rVV10 dynamics in the DFT code, for one of a quench's four stages, 16 runs (100 atoms): 154 to 243 s each on one H100.", "r²SCAN+rVV10 relaxation, 4 runs (100 atoms): 200 to 348 s each on 8 vCPUs (Intel Xeon).", "r²SCAN optical spectrum and HSE06 levels in the DFT code, 4 runs (100 atoms): 124 to 478 s each on 16 vCPUs (AMD EPYC, Intel Xeon).", "r²SCAN+rVV10 elastic constants in the DFT code, with the ions' moves proposed by the learned potential PET-MAD-S 1.6, 4 runs (100 atoms): 208 to 424 s each on 16 vCPUs (AMD EPYC, Intel Xeon).", "r²SCAN response to a field in the DFT code, 4 runs (100 atoms): 22 to 36 s each on one H100.", "r²SCAN+rVV10 force constants in the DFT code, along moves proposed by the learned potential PET-MAD-S 1.6, 4 runs (100 atoms): 155 to 231 s each on 16 vCPUs (AMD EPYC, Intel Xeon)."]}